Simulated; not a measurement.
{"material": "amorphous Sn₇Se₉₃", "family": "selector and phase-change alloys", "design": {"base": "Se", "second": "Sn", "second_percent": 7, "third": null, "third_percent": 0, "fourth": null, "fourth_percent": 0}, "nominal_atomic_percent": {"Se": 93.0, "Sn": 7.0}, "method": "One cell of this glass, which learned potentials quenched from the melt and DFT then relaxed. One cell's values scatter about the glass's. The melts were cooled under a load, which was chosen to bring six trial glasses near their measured densities. So fast a quench leaves more disorder than a real glass has, and the composition may really crystallise or unmix. VASP then calculated the cells in r²SCAN+rVV10 at one k-point, without spin. A cell counts as relaxed if no force is over 0.15 eV/Å. A learned potential proposes how the ions follow a strain or a field, and directions in which it slides are pinned. That can leave one cell's modulus a fifth too high. The moduli are Voigt's averages, an upper bound. Neighbours are counted within 0.4 Å of the sum of their covalent radii but not across four-membered rings, and their means are over the atoms. The mean bond length averages each kind of bond's median. The formation energy is from the elements' crystals and molecules, whose runs had their own cutoff and k-meshes, with no correction. The electrons' responses are plain r²SCAN's. The spectrum is of independent electrons on a finer mesh, with the empty bands raised by HSE06's shift. Tauc's line is fitted where α is 100,000 to 400,000 per cm. The index is at 1550 nm, from that spectrum alone. The index leaves out the defects' absorption, below the Tauc gap or under 0.25 eV in r²SCAN. A nearly gapless cell's index can be a fifth from the others'.", "check_against_measurements": {"summary": "Against measurements on chalcogenide films and glasses, this method's mean error, and its root-mean-square error in a change, were: density 3% low and 4% (32 cases, and 1 with no value); Young's modulus 14% low and 20% (32 cases); index 7% high and 11% (18 cases); dielectric constant κ 4% high and 24% (8 cases, and 2 with no value); Tauc gap 22% low and 29% (27 cases). Over amorphous materials of all sorts, they were 1% high and 2% for 50 bond lengths, and 1% high and 13% for 53 coordination numbers. Between like materials the Tauc gap did no better than predicting no change. There were too few cases to judge dielectric constant κ. No formation energy or thermal conductivity was compared.", "properties": {"density": {"bar": "met", "least_change_taken_as_resolved": "10%"}, "Young's modulus": {"bar": "missed, with an error in a change of 20%, against a bar of 13% and 44% for predicting no change", "least_change_taken_as_resolved": "22%"}, "refractive index": {"bar": "missed, with an error in a change of 11%, against a bar of 3.5% and 22% for predicting no change", "least_change_taken_as_resolved": "13%"}, "mean bond length": {"bar": "missed, with an error in a change of 2.7% among films, against a bar of 2% and 22% for predicting no change", "least_change_taken_as_resolved": "4%"}, "mean coordination number": {"bar": "missed, with an error in a change of 13% (15% among films), against a bar of 10% and 69% for predicting no change", "least_change_taken_as_resolved": "17%"}}, "failed": {"Tauc gap, between like materials": "an error in a change of 29%, against a bar of 9% and 24% for predicting no change"}}, "atoms_in_the_cell": {"Se": 93, "Sn": 7}, "density_g_per_cm3": 4.395, "youngs_modulus_gpa": 14.069, "mean_coordination": 2.16, "mean_bond_length_angstrom": 2.414, "formation_energy_ev_per_atom": 0.021, "static_dielectric_constant": 10.072, "refractive_index": 2.773, "tauc_gap_ev": 1.309, "bulk_modulus_gpa": 11.311, "shear_modulus_gpa": 5.442, "electronic_dielectric_constant": 7.518, "hse06_gap_between_levels_at_gamma_ev": 0.902, "failures": [], "structure_from_the_learned_potential": {"cubic_cell_side_angstrom": 14.702, "positions_angstrom": {"Se": [[7.339, 4.007, 13.266], [9.512, 14.598, 9.867], [1.97, 8.215, 13.938], [4.345, 12.129, 8.201], [1.844, 7.148, 8.337], [12.524, 5.434, 9.047], [12.922, 5.372, 3.682], [11.231, 4.701, 2.166], [8.365, 2.329, 11.552], [4.724, 13.362, 3.353], [13.152, 7.687, 4.029], [7.307, 0.703, 3.444], [12.82, 2.985, 7.713], [1.544, 13.086, 5.991], [9.237, 7.105, 12.395], [10.691, 10.308, 10.434], [7.705, 12.186, 13.041], [4.77, 14.306, 7.557], [1.768, 4.217, 13.442], [1.791, 0.495, 12.964], [5.874, 12.507, 1.375], [9.921, 5.228, 6.151], [7.914, 7.87, 3.668], [6.8, 5.849, 0.38], [11.325, 14.134, 0.314], [5.704, 5.057, 7.646], [5.609, 12.997, 12.351], [3.158, 0.009, 5.742], [9.808, 7.674, 14.596], [9.885, 3.727, 10.507], [1.162, 1.286, 3.063], [14.244, 10.07, 12.373], [14.085, 6.453, 10.828], [8.205, 0.726, 0.16], [8.829, 6.588, 7.716], [4.029, 7.637, 2.706], [12.86, 10.557, 7.461], [7.137, 3.237, 7.239], [12.969, 6.774, 7.214], [6.906, 9.141, 10.214], [12.477, 4.878, 13.267], [0.993, 11.581, 11.175], [14.613, 10.866, 1.732], [3.728, 4.752, 4.602], [4.59, 9.236, 1.145], [4.525, 2.72, 1.926], [11.083, 11.223, 14.582], [0.902, 3.5, 9.326], [3.625, 4.334, 6.964], [0.545, 6.891, 0.553], [6.55, 10.396, 1.929], [11.963, 3.332, 11.528], [9.898, 1.178, 6.029], [8.616, 10.578, 6.887], [10.201, 8.304, 3.498], [3.418, 6.763, 9.997], [0.963, 14.502, 9.351], [12.714, 14.083, 3.984], [2.677, 14.517, 0.32], [1.435, 4.893, 4.174], [11.903, 2.397, 5.701], [8.682, 2.044, 2.131], [2.276, 1.654, 8.817], [7.858, 13.187, 9.096], [4.079, 11.426, 13.211], [6.077, 4.903, 11.515], [5.531, 2.084, 4.052], [10.416, 10.709, 3.264], [3.014, 10.45, 11.344], [0.37, 2.352, 13.289], [13.74, 0.651, 2.272], [13.407, 14.255, 13.939], [5.154, 8.477, 6.63], [4.723, 3.057, 10.862], [10.072, 0.963, 13.571], [4.561, 5.433, 0.376], [11.512, 8.659, 7.243], [3.547, 11.426, 3.987], [11.489, 13.941, 8.679], [12.534, 3.608, 0.563], [7.082, 8.073, 12.308], [3.731, 6.742, 13.261], [11.771, 8.901, 14.575], [7.385, 11.847, 5.336], [12.785, 13.823, 11.694], [0.246, 8.237, 9.687], [14.569, 14.164, 7.292], [10.628, 13.71, 6.526], [0.692, 2.768, 4.837], [2.382, 8.449, 4.231], [8.102, 4.018, 5.254], [4.715, 1.02, 0.383], [14.222, 10.519, 5.562]], "Sn": [[5.07, 10.957, 6.019], [0.414, 8.49, 2.564], [12.073, 11.436, 12.233], [12.895, 11.498, 3.543], [8.314, 11.241, 10.724], [2.57, 4.484, 11.004], [7.669, 8.302, 6.181]]}}, "structure_relaxed_by_dft": {"cubic_cell_side_angstrom": 14.563, "positions_angstrom": {"Se": [[7.326, 3.884, 13.707], [9.674, 0.076, 9.696], [1.918, 7.956, 13.61], [4.358, 12.184, 8.012], [1.984, 6.781, 8.222], [12.289, 5.21, 8.789], [12.94, 5.336, 3.092], [10.794, 5.343, 1.962], [8.303, 1.966, 11.488], [4.789, 13.283, 3.218], [13.257, 7.484, 3.981], [7.424, 0.649, 3.474], [13.062, 3.041, 7.727], [1.614, 13.177, 5.857], [8.277, 7.116, 12.059], [10.314, 10.277, 10.195], [7.403, 12.274, 12.758], [4.874, 14.325, 7.312], [1.445, 4.139, 13.575], [1.866, 0.465, 13.024], [5.864, 12.41, 1.203], [9.835, 5.366, 6.272], [8.032, 7.907, 3.72], [6.582, 5.49, 0.773], [11.305, 13.864, 0.366], [5.581, 4.546, 7.91], [5.267, 12.996, 12.093], [3.226, 0.218, 5.544], [8.998, 7.623, 14.23], [9.62, 3.636, 10.501], [1.269, 1.516, 2.843], [13.835, 9.686, 12.029], [13.954, 5.954, 10.569], [8.225, 0.55, 0.231], [8.697, 6.697, 7.851], [4.117, 7.59, 2.713], [13.079, 10.29, 7.415], [7.287, 3.058, 7.258], [12.978, 6.548, 6.942], [6.536, 9.5, 9.725], [12.052, 4.798, 13.189], [0.741, 11.216, 10.852], [14.452, 10.88, 1.566], [3.846, 4.834, 4.714], [4.747, 9.039, 1.039], [4.344, 2.631, 2.339], [10.797, 10.949, 14.372], [1.116, 3.314, 9.618], [3.73, 3.679, 6.808], [0.523, 6.827, 0.543], [6.634, 10.322, 1.756], [11.757, 3.292, 11.43], [10.044, 1.375, 6.004], [8.517, 10.681, 6.831], [10.29, 8.466, 3.66], [3.568, 6.544, 9.91], [1.013, 14.237, 9.352], [12.762, 14.093, 3.913], [2.776, 14.322, 0.497], [1.521, 5.066, 4.377], [11.984, 2.663, 5.708], [8.733, 2.055, 2.09], [2.524, 1.44, 9.175], [7.778, 13.539, 8.896], [3.859, 11.276, 12.917], [6.255, 4.723, 11.781], [5.774, 2.038, 4.267], [10.43, 10.889, 3.358], [2.841, 10.229, 11.049], [0.237, 2.141, 13.405], [13.701, 0.774, 2.119], [13.382, 13.872, 13.821], [5.068, 8.45, 6.503], [4.782, 2.896, 11.346], [9.984, 0.735, 13.324], [4.297, 5.028, 0.468], [11.631, 8.487, 7.202], [3.533, 11.358, 3.791], [11.459, 13.525, 8.471], [11.192, 3.588, 0.55], [6.376, 8.508, 11.835], [3.901, 6.469, 13.197], [11.138, 8.563, 14.172], [7.321, 11.848, 5.149], [12.665, 13.61, 11.565], [0.285, 7.791, 9.53], [14.529, 14.198, 7.242], [10.701, 13.692, 6.268], [0.818, 2.864, 4.768], [2.442, 8.507, 4.165], [8.067, 4.134, 5.314], [4.7, 1.18, 0.567], [14.308, 10.346, 5.414]], "Sn": [[5.029, 10.935, 5.844], [0.504, 8.542, 2.447], [11.78, 11.252, 12.039], [12.924, 11.529, 3.528], [8.056, 11.471, 10.4], [2.726, 4.434, 11.313], [7.61, 8.369, 6.219]]}}, "run_times": ["melt and quench on a learned NEP in LAMMPS, and an anneal on PET-MAD-S 1.6, 6 runs (100 atoms): 1,297 to 1,346 s each on 4 vCPUs (AMD EPYC).", "r²SCAN+rVV10 relaxation in VASP, 6 runs (100 atoms): 724 to 2,527 s each on 16 vCPUs (AMD EPYC, Intel Xeon).", "r²SCAN response to a field in VASP, 2 runs (100 atoms): 2,665 to 3,244 s each on 16 vCPUs (AMD EPYC).", "r²SCAN+rVV10 force constants in VASP, 2 runs (100 atoms): 644 to 699 s each on 16 vCPUs (AMD EPYC).", "r²SCAN+rVV10 elastic constants in VASP, 5 runs (100 atoms): 924 to 2,716 s each on 16 vCPUs (AMD EPYC, Intel Xeon).", "HSE06 levels in VASP, 4 runs (100 atoms): 194 to 273 s each on 16 vCPUs (AMD EPYC, Intel Xeon).", "r²SCAN optical spectrum in VASP, 4 runs (100 atoms): 635 to 715 s each on 16 vCPUs (AMD EPYC).", "r²SCAN response to a field in VASP, with no result, 2 runs: 69 to 7,841 s each on 16 vCPUs (AMD EPYC, Intel Xeon).", "r²SCAN+rVV10 elastic constants in VASP, with no result: 1,234 s on 16 vCPUs (AMD EPYC)."]}